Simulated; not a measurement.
{"formula": "LaNiZnAl", "space_group": "R3m", "property": "electric field gradients and quadrupole couplings", "method": {"name": "r²SCAN", "program": "our DFT code", "known_error": "In our tests on 74 crystals, 83 quadrupole couplings of various elements lay typically 10% from the measured ones, and within 25% four times in five, though small ones can be far off."}, "notes": ["The gradients are for atoms at rest. Vzz is the tensor's principal value of largest size. A coupling is the size of eQVzz/h, for the isotope's tabulated quadrupole moment Q (Stone, IAEA, INDC(NDS)-0833, 2021).", "The gradient at Ni is less sure than the known error says. In our repeats of gradients over 0.3 × 10²¹ V/m² that passed our other checks, our DFT code's and VASP's sizes differed by over a quarter at 17 of 48 sites of Ni and 12 of 44 of Ir, against 4% of all others."], "caution": "Some of these results are doubtful; see the notes after them.", "structure": {"cell": {"a": 4.275, "c": 15.213}, "sites": [["La", "3a", 0, 0, 0], ["Ni", "3a", 0, 0, 0.1839], ["Zn", "3a", 0, 0, 0.799], ["Al", "3a", 0, 0, 0.5169]], "relaxed_in": "r²SCAN", "starting_structure": "a calculated one from the Alexandria database"}, "values": {"sites": {"La": {"Vzz_1e21_V_per_m2": -8.03, "asymmetry": 0.0, "isotope": "139La", "quadrupole_coupling_size_MHz": 40.0, "highest_NQR_line_MHz": 8.57}, "Ni": {"Vzz_1e21_V_per_m2": 7.88, "asymmetry": 0.0, "isotope": "61Ni", "quadrupole_coupling_size_MHz": 30.9, "highest_NQR_line_MHz": 15.4}, "Zn": {"Vzz_1e21_V_per_m2": 5.89, "asymmetry": 0.0, "isotope": "67Zn", "quadrupole_coupling_size_MHz": 17.4, "highest_NQR_line_MHz": 5.21}, "Al": {"Vzz_1e21_V_per_m2": 2.95, "asymmetry": 0.0, "Vzz_axis": "along c", "isotope": "27Al", "quadrupole_coupling_size_MHz": 10.5, "highest_NQR_line_MHz": 3.14}}}, "ground_state": {"method": "r²SCAN", "program": "our DFT code", "energy_above_hull_meV_per_atom": 80, "magnetic_order": "none"}, "notes_on_the_results": {"notes": ["By Löwdin's projections, Al's p orbital along the axis of Vzz holds 0.87 electrons, and the two across it 0.99 each on average. These counts move charge from anions to cations, so they compare only between sites with like neighbours, and to about 0.03 electron. In our tests an imbalance of under 0.2 electron followed the gradient poorly.", "At La, Ni and Zn, a coarser mesh of k-points may change the gradient by up to a quarter, or by 0.04 × 10²¹ V/m² where it is small."]}, "run_times": {"this_property": ["Our DFT code, r²SCAN single point with electric field gradients (4 atoms, 16,000 k-points): 63 s on 16 vCPUs (Intel Xeon).", "Our DFT code, r²SCAN single point with electric field gradients (4 atoms, 5,400 k-points): 30 s on 4 vCPUs (AMD EPYC).", "Our DFT code, r²SCAN single point (4 atoms, 3,125 k-points): 79 s on 4 vCPUs (Intel Xeon).", "Together these used 24 vCPU-minutes."]}}